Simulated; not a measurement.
{"formula": "KCd2Zn2P3", "space_group": "R-3m", "property": "band gap", "method": {"name": "HSE06, without phonons or spin–orbit coupling, but for the values that name the coupling", "program": "dft", "known_error": "In our tests on 27 semiconductors to which it gave under 1 eV, HSE06 missed the measured gap by 0.2 eV on average."}, "notes": ["The change that spin–orbit coupling makes to the gap is from HSE06 made self-consistent with it."], "caution": "Some of these results are doubtful; see the notes after them.", "values": {"band_gap_eV": 0.25, "gap_type": "direct", "valence_top_at": "Γ", "conduction_bottom_at": "Γ", "least_direct_gap_eV": 0.25, "band_gap_with_spin_orbit_eV": 0.22, "least_direct_gap_with_spin_orbit_eV": 0.22}, "structure": {"cell": {"a": 4.295, "c": 33.701}, "sites": [["K", "3a", 0, 0, 0], ["Cd", "6c", 0, 0, 0.4144], ["Zn", "6c", 0, 0, 0.1963], ["P", "3b", 0, 0, 0.5], ["P", "6c", 0, 0, 0.2666]], "relaxed_in": "r²SCAN", "starting_structure": "a calculated one from the Open Quantum Materials Database"}, "ground_state": {"method": "r²SCAN", "program": "dft", "energy_above_hull_meV_per_atom": 67, "band_gap_eV": 0.0, "magnetic_order": "none"}, "notes_on_the_results": {"notes": ["In so narrow a gap the coupling may have inverted the bands, which this calculation doesn't check.", "The remaining notes are on the crystal's structure and ground state.", "The crystal lies 67 meV per atom above another structure of this formula, one from our own calculations in space group R-3m too but with its atoms arranged differently.", "The ground state's bands, in r²SCAN, touch or overlap only slightly, and that functional can close a real gap."]}, "run_times": {"this_property": ["HSE06 single point with band energies, 3 runs (8 atoms, 100 k-points): from 23 s to 28 s (both of those: bands at 3 k-points) on 16 vCPUs (Intel Xeon), summing to 75 s.", "r²SCAN+SOC single point with band energies (8 atoms, 169 k-points, with a search for the band edges over many further k-points): 19 s on 16 vCPUs (Intel Xeon).", "HSE06+SOC single point with band energies, 3 runs (8 atoms, 100 k-points): from 2.6 min to 6.2 min (both of those: bands at 3 k-points) on 16 vCPUs, summing to 13 min.", "Together these used 3.8 vCPU-hours."]}}